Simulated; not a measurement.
{"formula": "CdTiO3", "space_group": "Pmc2_1", "property": "large polarons", "method": {"name": "r²SCAN, by Fröhlich's model and Feynman's solution of it, from the band masses, the Born charges and the vibrations at Γ", "program": "dft", "known_error": "In our tests on six simple semiconductors and halides, the electrons' coupling lay within 20% of the value that follows from measurements in five (listed by Devreese, arXiv:cond-mat/0004497) and was half of it in CuCl (whose measured phonon we took from memory), and holes, edges of d or f bands and compounds of Pb, Bi or Po weren't tested."}, "notes": ["Masses are in electron masses, at the polar phonons' energy from each band edge, and α is the Fröhlich coupling. The model leaves out short-range forces, which can trap a carrier whatever its α.", "Here k is in the reciprocal vectors of the cell that is given.", "The remaining notes are on the crystal's structure and ground state.", "A real form can lie above another if it is made at high pressure or temperature. DFT can also misrank two forms, as r²SCAN puts rutile above anatase, and hcp Co above bcc.", "The gap in r²SCAN is typically 20 to 30% too narrow, by our tests."], "caution": "Some of these results are doubtful; see the notes after them.", "structure": {"cell": {"a": 7.612, "b": 5.32, "c": 5.442}, "sites": [["Cd", "2a", 0, 0.2372, 0], ["Cd", "2b", 0.5, 0.2537, 0.0816], ["Ti", "4c", 0.2493, 0.2549, 0.5315], ["O", "2a", 0, 0.3424, 0.5796], ["O", "2b", 0.5, 0.1605, 0.5208], ["O", "4c", 0.2014, 0.0516, 0.2541], ["O", "4c", 0.2971, 0.4505, 0.8487]], "relaxed_in": "r²SCAN", "starting_structure": "a calculated one from the Materials Project"}, "values": {"electron_frohlich_coupling": null, "electron_polaron_binding_meV": null, "electron_polaron_mass_m_e": null, "hole_frohlich_coupling": 3.91, "hole_polaron_binding_meV": 313, "hole_polaron_mass_m_e": 9.8, "mean_longitudinal_polar_phonon_meV": 76}, "ground_state": {"method": "r²SCAN", "program": "dft", "energy_above_hull_meV_per_atom": 26, "magnetic_order": "none"}, "notes_on_the_results": {"notes": ["ε∞ is 6.20 and ε₀ is too large to be sure of, and 1/ε∞ − 1/ε₀, as a mean over directions, is 0.158. The longitudinal polar modes that screen most lie between 55 and 92 meV.", "Electrons, at the zone-boundary point k = (0, 0.5, 0.5): the conductivity mass is 1.1, and α uses ⟨√m⟩² = 1.7, over 2 bands. Summed over the polar modes, α is 2.82, and with a mean phonon of 76 meV the length √(ħ/2mω) is 5.5 Å. The polaron is bound by 222 meV, and its mass is 4.6. With the band's anisotropy, the coupling adds to the polaron's mass, to first order, as α = 5.74 would in a round band. The bands' mixing, which is left out, would make the polaron heavier. By direction and band, the masses run from about 0.62 to 92 or more, so one mass stands for them only roughly. The polaron's mass is unsure, since at so strong a coupling it rises steeply with any error in α, and the carrier may trap itself. The conductivity mass and the polaron's mass are unsure, since they depend on how the band is interpolated and averaged between the calculated directions. None of these numbers for the electrons counts as a value, since in r²SCAN another valley at Γ, or a flat stretch of the band, lies within 0.05 eV of their edge, and the model leaves that out.", "Holes, at Γ: the conductivity mass is 3.7, and α uses ⟨√m⟩² = 3.2. Summed over the polar modes, α is 3.91, and with a mean phonon of 76 meV the length √(ħ/2mω) is 4.0 Å. The polaron is bound by 313 meV, and its mass is 9.8. So heavy a carrier, with so short a length, may really be a small polaron, which this model doesn't describe.", "Each band within 0.12 eV of an edge is calculated out to 0.4 Å⁻¹ from it, and interpolated smoothly between the calculated directions. The conductivity mass is from the carriers' mean squared speed in those bands, by Boltzmann's weights. Their kT is set to two fifths of the phonons' energy, so that a parabolic band's current would be carried at that energy.", "For the coupling and the range of masses, a band is taken as a parabola in each direction, which understates α and the polaron's mass where it flattens further out. Where it doesn't reach the phonons' energy, the parabola is fitted where it comes nearest to that, and is rough. In the coupling, a split-off band counts by its Boltzmann factor at 300 K, or is left out if it's over 0.04 eV away and flat in some direction. A polaron's mass is the conductivity mass times the factor that Feynman's whole solution gives for the ellipsoid that best fits its band.", "The remaining notes are on the crystal's structure and ground state.", "The crystal lies 26 meV per atom above another structure of this formula, one from the Materials Project in space group R-3."]}, "run_times": {"this_property": ["r²SCAN DFPT Γ-point phonons, permittivity and Born charges with their ground state (20 atoms, 72 k-points, further k-points of its own for the field's response): 2.0 min on 16 vCPUs (Intel Xeon).", "r²SCAN DFPT Γ-point phonons with their ground state (20 atoms, 280 k-points): 4.5 min on 16 vCPUs (Intel Xeon).", "r²SCAN single point with band energies, 2 runs (20 atoms, 36 k-points, bands at 56 k-points): 16 to 20 s each on 16 vCPUs (Intel Xeon).", "r²SCAN single point with band energies, 2 runs (20 atoms, 36 k-points, bands at 14 k-points): 22 to 24 s each on 4 vCPUs (Intel Xeon).", "Together these used 2.0 vCPU-hours."]}}